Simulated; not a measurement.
{"formula": "Sc2Rh4GeSi", "space_group": "Amm2", "property": "relaxed structure and formation energy", "method": {"name": "r²SCAN", "program": "dft", "known_error": "On alloys and other crystals with few anions or none in our tests, it missed measured formation enthalpies by 0.05 eV per atom and volumes by 1.5% on average. Its competing phases and elements may have used any of our builds. Put on one zero, their energies agreed within 0.13 meV per atom in nine of ten, but about one magnetic run in fifty ended in another state."}, "notes": ["A learned potential took the relaxation's first steps, and DFT finished it. No distortion of lower symmetry was looked for, except any that an order of spins or orbitals brings, so the crystal may be unstable against one.", "The hull is built from a list of measured and predicted phases of these elements, in the same method. Most of those were relaxed by a learned potential and then loosely by DFT, which in a few left the potential's cell as it was.", "In our tests the cohesive energies of 22 transition metals missed by 0.4 eV per atom on average, and a compound carries its elements' errors in proportion.", "The states at the Fermi level are averaged over about 0.1 eV.", "A label such as Sc1 counts that element's sites, in the structure's order.", "The formation energy is relative to hcp Sc (ferromagnetic in r²SCAN, unlike the real metal; the moments lower that metal by about 40 meV per Sc atom), fcc Rh, diamond Ge and diamond Si.", "Our list of phases has no other structure of this formula, so none was compared."], "values": {"formation_energy_eV_per_atom": -0.951, "energy_above_hull_meV_per_atom": 71, "cohesive_energy_eV_per_atom": 5.75, "band_gap_eV": 0.0, "states_at_fermi_level_per_eV_per_atom": 0.45, "unenhanced_sommerfeld_coefficient_mJ_per_K2_per_mol_of_atoms": 1.06, "density_g_per_cm3": 8.23, "volume_Å3_per_atom": 15.2, "magnetic_order": "none", "dimensions_of_bonding": 3, "is_polar": true, "nearest_neighbours_Å": {"Rh–Si": 2.43, "Rh–Ge": 2.5, "Sc–Rh": 2.78}, "neighbours": {"Sc1": "8 Rh (4 at 2.79 and 4 at 2.92 Å), 3 Ge (2 at 2.89 and 1 at 2.96 Å) and 2 Sc at 3.09 Å", "Sc2": "8 Rh (4 at 2.78 and 4 at 2.84 Å), 3 Si (2 at 2.90 and 1 at 2.95 Å) and 2 Sc at 3.09 Å", "Rh1": "1 Si at 2.47 Å, 2 Ge at 2.50 Å, 4 Sc (2 at 2.79 and 2 at 2.84 Å) and 6 Rh (3 at 2.99 and 3 at 3.09 Å)", "Rh2": "2 Si at 2.43 Å, 1 Ge at 2.51 Å, 4 Sc (2 at 2.78 and 2 at 2.92 Å) and 6 Rh (1 at 2.93, 3 at 2.99 and 2 at 3.09 Å)", "Ge": "6 Rh (4 at 2.50 and 2 at 2.51 Å) and 3 Sc (2 at 2.89 and 1 at 2.96 Å)", "Si": "6 Rh (4 at 2.43 and 2 at 2.47 Å) and 3 Sc (2 at 2.90 and 1 at 2.95 Å)"}, "shortest_distances_of_other_pairs_Å": {"Ge–Ge": 3.09, "Si–Si": 3.09, "Ge–Si": 3.95}, "lowest_mixture_of_other_formulas": [{"formula": "ScRh4Si2", "space_group": "Pnma", "share_of_atoms": 0.438, "formation_energy_eV_per_atom": -1.029, "structure_is_from": "OQMD"}, {"formula": "Sc4Rh7Ge6", "space_group": "Im-3m", "share_of_atoms": 0.354, "formation_energy_eV_per_atom": -0.982, "structure_is_from": "the Materials Project"}, {"formula": "ScRh", "space_group": "Pm-3m", "share_of_atoms": 0.208, "formation_energy_eV_per_atom": -1.075, "structure_is_from": "the Materials Project"}], "energy_above_that_mixture_meV_per_atom": 71}, "structure": {"cell": {"a": 7.277, "b": 3.089, "c": 10.817}, "sites": [["Sc", "2a", 0, 0, 0], ["Sc", "2b", 0.5, 0, 0.0546], ["Rh", "4c", 0.212, 0, 0.6602], ["Rh", "4c", 0.2988, 0, 0.3897], ["Ge", "2a", 0, 0, 0.2737], ["Si", "2b", 0.5, 0, 0.7818]], "relaxed_in": "r²SCAN", "before_relaxation": {"source": "a calculated one from the Open Quantum Materials Database", "space_group": "Amm2", "cell": {"a": 7.325, "b": 3.113, "c": 10.899}, "sites": [["Sc", "2a", 0, 0, 0], ["Sc", "2b", 0.5, 0, 0.0546], ["Rh", "4c", 0.2126, 0, 0.66], ["Rh", "4c", 0.2986, 0, 0.3903], ["Ge", "2a", 0, 0, 0.2739], ["Si", "2b", 0.5, 0, 0.7812]]}}, "notes_on_the_results": {"notes": ["No lower state came from starting with parallel spins."]}, "run_times": {"relaxation_and_ground_state": ["The learned potential PET-MAD, first guess at the structure, which DFT may not use (8 atoms): 15 s on 4 vCPUs (AMD EPYC).", "r²SCAN single point, 5 runs (8 atoms): from 12 s (288 k-points, light settings) to 33 s (864 k-points) on 4 vCPUs (AMD EPYC), summing to 1.8 min.", "r²SCAN relaxation (8 atoms, 320 k-points, 6 steps): 13 s on 16 vCPUs (AMD EPYC).", "r²SCAN single point with band energies (8 atoms, 432 k-points, bands at 330 k-points): 14 s on 16 vCPUs (AMD EPYC).", "Together these used 16 vCPU-minutes."]}}